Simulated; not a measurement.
{"formula": "ZrRhGe", "space_group": "Pnma", "property": "surface energy and work function", "of": {"face": "(1 0 0)", "termination": "Zr, with Rh at 0.82 Å beneath it as cut"}, "method": {"name": "r²SCAN on a slab", "program": "dft", "known_error": "In our r²SCAN tests, work functions were 0.2 eV too low on average and up to 0.7 (37 faces of 16 crystals), and five elements' mean surface energies within 21% of measurement; compounds' are untested."}, "notes": ["The surface stress is rough: in our test on one face of a metal, it went from 0.8 to 1.9 N/m with the mesh and the thickness.", "The cut breaks 19.8 Zr–Rh (2.92 to 3.17 Å), 13.2 Zr–Ge (2.82 Å), 13.2 Zr–Zr (3.43 to 3.54 Å), 6.6 Rh–Ge (2.53 Å) and 6.6 Rh–Rh (2.95 Å) bonds per nm², for the two new faces together.", "The slab is bare and stoichiometric. A learned potential (PET-OMat) chose its cut and starting positions, from which r²SCAN relaxed it. A reconstruction may have been missed, and no other thickness was tried."], "caution": "The crystal's structure or ground state is in some doubt; see the notes after the results.", "values": {"surface_energy_J_per_m2": 2.17, "work_function_eV": 2.79, "tensile_surface_stress_averaged_over_directions_N_per_m": -1.4, "outer_atoms_move_out_from_slab_middle_A": {"Zr": -0.27}}, "structure": {"cell": {"a": 6.628, "b": 3.998, "c": 7.569}, "sites": [["Zr", "4c", 0.0212, 0.25, 0.1922], ["Rh", "4c", 0.1449, 0.25, 0.5669], ["Ge", "4c", 0.2664, 0.25, 0.8858]], "relaxed_in": "r²SCAN", "starting_structure": "a calculated one from the Materials Project", "slab": {"atoms": 24, "thickness_A": 13.3, "surface_cell": {"a": 4.0, "b": 7.57, "gamma": 90.0}}}, "ground_state": {"method": "r²SCAN", "program": "dft", "energy_above_hull_meV_per_atom": 0, "magnetic_order": "none"}, "notes_on_the_results": {"notes": ["The remaining notes are on the crystal's structure and ground state.", "Learned potentials relaxed some other structures of this formula and put them higher, and DFT didn't calculate them, so one may still be lower."]}, "run_times": {"this_property": ["The learned potential PET-OMat, first guess at the structure, which DFT may not use (12 atoms): 7 s on 4 vCPUs (Intel Xeon).", "The learned potential PET-OMat, screening and relaxations of candidate slabs, 3 runs (at most 112 atoms): from 45 s (1 face) to 2.3 min (13 faces) on 16 vCPUs, summing to 4.0 min.", "r²SCAN relaxation in a fixed cell, 2 runs (cell with vacuum): 42 s (36 atoms, 40 k-points, 6 steps) and 57 s (24 atoms, 60 k-points, 8 steps) on 16 vCPUs (Intel Xeon).", "r²SCAN relaxation in a fixed cell (24 atoms, 50 k-points, cell with vacuum, 7 steps): 3.5 min on 4 vCPUs (Intel Xeon Platinum 8488C).", "r²SCAN single point, 4 runs: from 53 s (12 atoms, 1,120 k-points) to 3.6 min (36 atoms, 84 k-points, cell with vacuum) on 4 vCPUs, summing to 8.3 min.", "r²SCAN single point, 2 runs: 18 s (24 atoms, 126 k-points, cell with vacuum) and 20 s (12 atoms, 1,134 k-points) on 16 vCPUs.", "Together these used 2.5 vCPU-hours.", "These runs were for 3 cuts of its faces together."]}}